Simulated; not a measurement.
{"material": "amorphous Hf₆₀Nb₂₆Zr₈Ge₆ oxide", "family": "optical oxide films and glasses", "design": {"base": "Hf", "second": "Zr", "second_percent": 8, "third": "Ge", "third_percent": 6, "fourth": "Nb", "fourth_percent": 26}, "nominal_atomic_percent": {"Ge": 1.92, "Hf": 19.17, "Nb": 8.31, "O": 68.05, "Zr": 2.56}, "method": "One cell of this glass, which learned potentials quenched from the melt and DFT then relaxed. One cell's values scatter about the glass's. Springs kept the hot anions from pairing. So fast a quench leaves more disorder than a real glass has, and the composition may really crystallise or unmix. VASP then calculated the cells in r²SCAN+rVV10 at one k-point, without spin. A cell counts as relaxed if no force is over 0.15 eV/Å. A learned potential proposes how the ions follow a strain or a field, and directions in which it slides are pinned. That can leave one cell's modulus a fifth too high. The moduli are Voigt's averages, an upper bound. Neighbours are counted within 1.32 times the cation's usual distance to its three nearest anions, and their means are over the cations. The mean bond length averages each kind of bond's median. The formation energy is from the elements' crystals and molecules, whose runs had their own cutoff and k-meshes, with no correction. The electrons' responses are plain r²SCAN's. The spectrum is of independent electrons on a finer mesh, with the empty bands raised by HSE06's shift. Tauc's line is fitted where α is 30,000 to 200,000 per cm, and no gap is given where it ends well below the cells' lowest transitions. The index is at 633 nm, from ε∞ in a finite field, with that spectrum's dispersion.", "check_against_measurements": {"summary": "Against measurements on dense films and bulk glasses of oxides and oxynitrides, this method's mean error, and its root-mean-square error in a change, were: density 1% low and 5% (45 cases); Young's modulus 18% low and 21% (29 cases); index 1% high and 3% (34 cases); dielectric constant κ 3% low and 37% (76 cases); Tauc gap 13% low and 23% (31 cases, and 1 with no value). Over amorphous materials of all sorts, they were 1% high and 2% for 50 bond lengths, and 1% high and 13% for 53 coordination numbers. No formation energy or thermal conductivity was compared.", "properties": {"density": {"bar": "met", "least_change_taken_as_resolved": "12%"}, "Young's modulus": {"bar": "missed, with an error in a change of 21% (23% among films), against a bar of 11% and 64% for predicting no change", "least_change_taken_as_resolved": "26%"}, "refractive index": {"bar": "missed, with an error in a change of 4.1% among films, against a bar of 3.5% and 19% for predicting no change", "least_change_taken_as_resolved": "7%"}, "dielectric constant κ": {"bar": "missed, with an error in a change of 37% (45% among films), against a bar of 15% and 90% for predicting no change", "least_change_taken_as_resolved": "57%"}, "Tauc gap": {"bar": "missed, with an error in a change of 23%, against a bar of 9% and 39% for predicting no change", "least_change_taken_as_resolved": "26%"}, "mean bond length": {"bar": "missed, with an error in a change of 2.7% among films, against a bar of 2% and 22% for predicting no change", "least_change_taken_as_resolved": "4%"}, "mean coordination number": {"bar": "missed, with an error in a change of 13% (15% among films), against a bar of 10% and 69% for predicting no change", "least_change_taken_as_resolved": "17%"}}}, "atoms_in_the_cell": {"Ge": 2, "Hf": 19, "Nb": 8, "O": 66, "Zr": 2}, "density_g_per_cm3": 7.03, "youngs_modulus_gpa": 101.77, "mean_coordination": 5.903, "mean_bond_length_angstrom": 2.06, "formation_energy_ev_per_atom": -3.33, "static_dielectric_constant": 18.294, "refractive_index": 2.067, "tauc_gap_ev": 4.297, "bulk_modulus_gpa": 99.959, "shear_modulus_gpa": 38.25, "electronic_dielectric_constant": 4.12, "hse06_gap_between_levels_at_gamma_ev": 4.293, "failures": [], "structure_from_the_learned_potential": {"cubic_cell_side_angstrom": 10.931, "positions_angstrom": {"Ge": [[5.654, 2.327, 8.794], [3.338, 10.099, 8.586]], "Hf": [[1.268, 7.089, 4.027], [3.013, 10.399, 3.191], [3.746, 7.815, 6.174], [10.72, 2.476, 0.85], [4.65, 7.024, 9.422], [1.09, 10.057, 5.941], [5.306, 5.147, 0.937], [3.114, 8.277, 0.936], [7.564, 3.757, 3.068], [0.67, 10.475, 10.891], [8.185, 0.336, 9.183], [7.393, 6.16, 5.362], [7.184, 5.235, 8.553], [2.341, 3.581, 2.708], [6.817, 8.756, 7.012], [8.799, 8.279, 10.185], [9.151, 5.305, 0.631], [5.264, 0.45, 6.413], [10.132, 6.96, 6.921]], "Nb": [[8.938, 8.366, 2.654], [5.217, 3.841, 5.51], [10.548, 4.205, 4.183], [5.039, 1.828, 3.087], [1.785, 4.578, 6.674], [7.827, 0.281, 1.721], [10.473, 1.787, 6.748], [1.045, 6.745, 9.67]], "O": [[0.028, 3.577, 6.988], [7.896, 7.223, 3.581], [5.439, 5.159, 9.874], [4.899, 7.079, 0.647], [6.264, 0.683, 8.667], [0.924, 6.044, 7.804], [10.168, 0.063, 5.626], [3.976, 3.281, 4.022], [7.86, 1.064, 0.042], [2.592, 8.949, 4.732], [7.028, 10.559, 6.26], [9.572, 4.339, 2.439], [0.385, 1.485, 10.144], [2.353, 0.081, 9.817], [10.802, 5.806, 5.251], [3.617, 4.692, 1.752], [3.294, 1.478, 2.419], [5.428, 2.446, 6.961], [5.731, 7.499, 5.658], [2.478, 6.339, 5.472], [4.236, 9.293, 2.19], [6.332, 2.418, 4.496], [7.982, 9.365, 1.017], [10.416, 0.499, 1.472], [0.129, 5.643, 10.739], [1.493, 3.678, 4.971], [7.282, 5.134, 1.549], [6.099, 0.367, 2.285], [6.112, 4.984, 4.136], [9.443, 7.373, 1.046], [10.194, 7.663, 8.832], [1.753, 3.07, 0.635], [4.813, 9.435, 7.141], [1.185, 8.469, 10.539], [9.374, 3.52, 10.83], [9.784, 10.069, 10.017], [9.946, 2.425, 4.899], [3.75, 0.697, 7.817], [5.852, 3.089, 1.943], [6.352, 7.164, 8.363], [2.166, 3.606, 8.305], [3.647, 4.288, 6.364], [8.402, 7.863, 6.154], [10.622, 8.213, 3.298], [2.287, 7.325, 2.387], [0.262, 8.284, 5.851], [2.765, 6.467, 10.279], [8.584, 4.595, 4.648], [4.025, 8.977, 9.795], [0.436, 2.569, 2.865], [7.071, 3.301, 8.985], [9.115, 1.509, 7.944], [4.423, 0.392, 4.566], [8.785, 10.259, 3.257], [8.199, 6.235, 10.018], [1.243, 0.123, 4.121], [8.5, 1.893, 2.64], [1.004, 5.167, 3.077], [7.659, 9.32, 8.848], [8.617, 5.603, 7.16], [4.374, 2.498, 9.94], [2.301, 9.205, 7.44], [1.05, 0.826, 7.216], [1.888, 10.019, 1.519], [3.636, 6.761, 7.783], [6.233, 4.983, 6.674]], "Zr": [[10.309, 0.802, 3.663], [2.369, 2.242, 9.706]]}}, "structure_relaxed_by_dft": {"cubic_cell_side_angstrom": 10.924, "positions_angstrom": {"Ge": [[5.604, 2.294, 8.773], [3.32, 10.122, 8.604]], "Hf": [[1.251, 7.09, 4.034], [3.017, 10.386, 3.201], [3.747, 7.801, 6.181], [10.617, 2.461, 0.909], [4.663, 7.02, 9.436], [1.108, 10.057, 5.956], [5.314, 5.146, 0.956], [3.128, 8.287, 0.944], [7.56, 3.754, 3.056], [0.654, 10.476, 10.898], [8.175, 0.312, 9.136], [7.388, 6.139, 5.369], [7.19, 5.211, 8.551], [2.324, 3.584, 2.711], [6.824, 8.725, 7.012], [8.8, 8.263, 10.174], [9.171, 5.333, 0.649], [5.293, 0.417, 6.38], [10.13, 6.953, 6.921]], "Nb": [[8.91, 8.368, 2.666], [5.218, 3.822, 5.497], [10.537, 4.184, 4.213], [5.032, 1.83, 3.058], [1.797, 4.594, 6.663], [7.84, 0.289, 1.682], [10.471, 1.799, 6.749], [1.082, 6.772, 9.643]], "O": [[0.013, 3.61, 6.932], [7.886, 7.187, 3.572], [5.451, 5.162, 9.888], [4.91, 7.082, 0.658], [6.237, 0.652, 8.675], [0.931, 6.054, 7.784], [10.179, 0.05, 5.658], [3.974, 3.276, 4.011], [7.938, 1.073, 0.007], [2.598, 8.946, 4.751], [7.083, 10.55, 6.292], [9.59, 4.314, 2.438], [0.332, 1.49, 10.183], [2.328, 0.123, 9.802], [10.802, 5.806, 5.256], [3.603, 4.673, 1.735], [3.284, 1.475, 2.409], [5.438, 2.415, 6.922], [5.728, 7.442, 5.669], [2.485, 6.326, 5.457], [4.255, 9.257, 2.236], [6.352, 2.413, 4.453], [7.984, 9.362, 1.012], [10.382, 0.443, 1.499], [0.138, 5.704, 10.724], [1.499, 3.663, 4.971], [7.298, 5.137, 1.549], [6.091, 0.41, 2.202], [6.108, 4.967, 4.126], [9.447, 7.393, 1.056], [10.201, 7.67, 8.818], [1.664, 3.087, 0.675], [4.844, 9.412, 7.064], [1.196, 8.499, 10.502], [9.384, 3.568, 10.793], [9.778, 10.057, 9.984], [9.912, 2.395, 4.908], [3.769, 0.674, 7.754], [5.843, 3.117, 1.927], [6.356, 7.132, 8.349], [2.115, 3.636, 8.321], [3.657, 4.279, 6.382], [8.401, 7.84, 6.132], [10.598, 8.23, 3.315], [2.248, 7.357, 2.383], [0.272, 8.285, 5.857], [2.784, 6.499, 10.315], [8.584, 4.57, 4.645], [4.049, 8.991, 9.789], [0.423, 2.542, 2.902], [7.021, 3.277, 8.975], [9.098, 1.519, 7.924], [4.456, 0.385, 4.523], [8.727, 10.261, 3.269], [8.217, 6.23, 10.009], [1.239, 0.1, 4.121], [8.533, 1.911, 2.587], [1.0, 5.167, 3.091], [7.634, 9.283, 8.853], [8.618, 5.601, 7.157], [4.307, 2.489, 9.906], [2.308, 9.193, 7.454], [1.065, 0.853, 7.222], [1.923, 10.037, 1.498], [3.623, 6.762, 7.802], [6.244, 4.942, 6.676]], "Zr": [[10.292, 0.764, 3.688], [2.289, 2.288, 9.749]]}}, "run_times": ["melt and quench on the learned potential PET-MAD-S 1.6 (with VASP's single points, to correct its pressure), 6 runs (97 to 101 atoms): 7,097 to 10,020 s each on 4 vCPUs (AMD EPYC).", "r²SCAN+rVV10 relaxation in VASP, 6 runs (97 to 101 atoms): 613 to 4,834 s each on 16 vCPUs (AMD EPYC).", "r²SCAN response to a field in VASP, 4 runs (97 to 100 atoms): 2,394 to 2,616 s each on 16 vCPUs (AMD EPYC).", "r²SCAN+rVV10 force constants in VASP, 4 runs (97 to 100 atoms): 1,279 to 1,652 s each on 16 vCPUs (AMD EPYC, Intel Xeon).", "r²SCAN+rVV10 elastic constants in VASP, 6 runs (97 to 101 atoms): 1,692 to 5,293 s each on 16 vCPUs (AMD EPYC, Intel Xeon).", "HSE06 levels in VASP, 4 runs (97 to 100 atoms): 280 to 407 s each on 16 vCPUs (AMD EPYC).", "r²SCAN optical spectrum in VASP, 4 runs (97 to 100 atoms): 691 to 1,100 s each on 16 vCPUs (AMD EPYC)."]}